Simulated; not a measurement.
{"material": "amorphous SiO₂/largely crystalline HfO₂ with an oxide layer of 75% Y and 25% Ge", "family": "dipole layers between amorphous silica and largely crystalline hafnia", "design": {"dopant": "Y", "codopant": "Ge", "share": 25}, "added_cations_1e14_per_cm2": {"Ge": 1.81, "Y": 5.44}, "method": "Learned potentials made this structure. NEP89 quenched the two films, and PET-MAD relaxed them, and then, with every mass set to 25 u, melted the middle of the stack at 5000 K, held it at 3200 K for 4.5 ps, cooled it to 1400 K in 9 ps and then to 100 K, and relaxed it. r²SCAN at 500 eV (PAW, Γ point, dipole correction) then relaxed it for up to 12 steps, towards 0.12 eV/Å. Atoms tagged 0 stayed where the potentials put them, and those tagged 2 moved as one body. The undoped stacks' and crystalline oxides' values were calculated beforehand in the DFT code, with the same PAW files. A threshold shift is the vacuum step of a blank, which is the same stack with a layer of HfO₂, less this stack's.", "check_against_measurements": "This method missed its check: for six elements, differences between mean shifts were 0.32 V off, where 0.25 was allowed and predicting no change gives 0.44. That supports a large change's direction, and not its size. The other quantities are unchecked. No measured shift was compared for Ge. Measured with Y alone, in other stacks: −0.14 V for 0.1 nm of its oxide, and −0.22 V for 0.7 nm (Zheng et al., IEEE Transactions on Electron Devices, 2022).", "limits": "There is no silicon channel, gate metal or fixed charge, and the layer was put at the interface by hand. The potentials have no explicit long-range electrostatics. PET-MAD's energies favour large dipoles more than r²SCAN's do, so it probably exaggerates differences between layers. The slab's free faces can set its gap. The melt's height is fixed by an assumed volume for each oxide, which the added thickness mostly repeats.", "note": "This is one small glass. Its step scatters from glass to glass by 0.6 to 1.2 V, depending on the layer, so only the mean of many is a prediction. A state's shares are as the DFT code divides it among the atoms, and another division would give other shares.", "zero_of_the_shifts": "The blank only adds HfO₂ to HfO₂, which should shift nothing, yet its vacuum step lies 0.26 ± 0.05 V from that of the stack with no layer, for an unknown cause. So the zero of these shifts is unsure by about that much, and those from the blank were mostly more negative than the measured ones.", "threshold_shift_of_all_cells_V": {"mean": -0.322, "standard_error": 0.075, "cells": 128, "mean_from_the_stack_with_no_layer": -0.057}, "r2SCAN": {"vacuum_step_hafnia_less_silica_eV": -1.407, "slab_gap_eV": 4.406, "highest_filled_state_shares": {"Si": 0.03, "O": 0.95, "Hf": 0.0, "Y": 0.02, "Ge": 0.0}, "lowest_empty_state_shares": {"Si": 0.0, "O": 0.4, "Hf": 0.6, "Y": 0.0, "Ge": 0.0}, "threshold_shift_V": -0.119, "largest_force_left_eV_per_angstrom": 0.689, "dopants": {"Ge": {"effective_coordination_number": 3.95, "oxygen_bond_angstrom": 1.762, "share_of_its_oxygens_on_Si": 0.12, "share_of_its_oxygens_on_Hf": 0.62}, "Y": {"effective_coordination_number": 5.42, "oxygen_bond_angstrom": 2.257, "share_of_its_oxygens_on_Si": 0.68, "share_of_its_oxygens_on_Hf": 0.32}}, "Si_O_Si_bridges": 40, "oxygens_on_one_Si": 16, "O_O_bonds": 0}, "structure_from_the_learned_potentials": {"cell_angstrom": [10.5, 10.5, 29.0], "elements": "Si Si O O Si O Si O Si Si O O O O O O Si O O Si O O Si O O O O O Si O O O O Si O O Si Si O O Si O Si Si O O Si Si O O O O O O Si O O O O O O O Si O O Si O Si Si O O Si O O O Hf Hf O Hf Hf O Hf Hf O O O O O O Hf O O O O O O O O O Hf Hf O O O Hf Hf O O O Hf O O O O Hf O Hf O O Hf Hf O Hf Hf Hf Hf O O O O O Hf O Hf O O O O O Hf O O O Hf Y O O Y Ge Y O O Ge Y O Y O O O O O Y O O O", "tags": "101011110001111000100001101100000001100111100011101010011100011000010001112212221112122122111221222121121112122221211122121121211122221121211122111111111111111111111", "positions_angstrom": [[1.218, 2.434, 12.14], [3.743, 7.962, 6.072], [8.973, 8.403, 14.208], [6.683, 7.696, 7.967], [8.386, 7.327, 13.108], [1.264, 7.77, 9.434], [3.718, 7.36, 12.826], [2.709, 5.62, 9.112], [7.82, 4.75, 7.125], [2.595, 2.684, 7.401], [5.491, 1.182, 6.238], [9.352, 1.133, 15.394], [7.514, 8.226, 12.079], [7.933, 3.608, 14.889], [6.068, 9.552, 10.16], [7.615, 5.301, 8.643], [2.109, 6.927, 8.381], [10.08, 1.79, 8.238], [6.162, 6.86, 10.359], [6.416, 6.373, 8.851], [4.412, 10.348, 8.2], [3.906, 3.559, 7.72], [4.159, 0.345, 6.664], [4.959, 8.214, 12.228], [2.486, 8.402, 12.59], [9.396, 4.462, 6.962], [6.98, 2.187, 12.25], [4.806, 1.184, 10.787], [6.806, 7.455, 6.355], [1.114, 6.364, 7.249], [6.284, 1.548, 8.735], [2.072, 2.208, 8.838], [2.573, 7.153, 5.22], [4.028, 4.717, 8.841], [5.128, 5.672, 8.188], [0.173, 3.024, 13.247], [0.028, 8.845, 9.303], [6.64, 1.864, 7.169], [7.368, 5.939, 6.1], [2.033, 3.901, 11.791], [0.34, 0.481, 15.681], [0.988, 10.385, 14.316], [7.932, 5.206, 15.058], [9.496, 8.738, 6.427], [3.752, 9.564, 5.772], [1.523, 3.654, 6.728], [5.41, 1.884, 12.171], [0.74, 1.37, 9.286], [4.366, 4.165, 10.301], [0.493, 5.216, 5.032], [7.522, 6.11, 13.767], [6.892, 3.44, 6.892], [0.439, 1.863, 10.803], [9.544, 8.254, 7.988], [1.056, 6.641, 5.657], [9.944, 9.006, 10.776], [1.047, 1.778, 16.464], [0.834, 10.268, 9.025], [3.296, 7.754, 7.636], [2.926, 1.389, 6.511], [8.011, 1.134, 6.772], [6.595, 9.406, 16.505], [3.642, 4.284, 11.746], [10.473, 7.84, 5.475], [5.292, 7.533, 5.739], [9.605, 1.288, 6.744], [10.063, 10.273, 6.362], [5.376, 0.391, 9.468], [0.107, 3.94, 6.024], [7.954, 8.522, 5.885], [10.096, 2.412, 5.635], [6.189, 8.274, 11.16], [3.162, 8.92, 19.604], [8.397, 2.268, 20.089], [1.886, 3.971, 22.151], [8.606, 0.47, 23.533], [6.93, 2.193, 18.481], [4.605, 7.476, 21.958], [3.359, 0.472, 23.542], [6.02, 2.222, 22.432], [9.78, 6.726, 12.498], [1.425, 9.429, 18.497], [1.721, 2.213, 18.593], [9.857, 3.974, 21.947], [2.919, 3.891, 18.313], [9.856, 0.473, 21.951], [4.655, 2.226, 23.909], [5.692, 9.226, 20.268], [4.605, 0.476, 21.955], [0.773, 5.722, 22.433], [0.402, 4.033, 18.119], [8.409, 9.089, 20.093], [0.56, 2.493, 20.286], [9.854, 7.474, 21.948], [1.886, 7.474, 22.153], [3.901, 10.436, 15.795], [9.904, 2.225, 23.907], [7.464, 9.223, 23.957], [7.463, 5.718, 23.962], [6.998, 9.114, 18.489], [6.02, 9.222, 22.435], [0.367, 9.615, 16.654], [5.771, 3.992, 18.337], [2.213, 2.223, 23.968], [9.619, 7.422, 19.789], [9.313, 0.428, 19.953], [2.114, 4.892, 14.909], [2.214, 9.223, 23.967], [0.459, 9.134, 20.266], [3.358, 7.473, 23.544], [7.135, 0.472, 22.141], [4.605, 3.98, 21.957], [1.885, 0.473, 22.154], [5.767, 7.364, 18.359], [0.773, 2.222, 22.436], [5.722, 2.186, 20.212], [6.942, 5.677, 18.334], [5.742, 5.668, 20.305], [9.905, 9.219, 23.907], [8.609, 7.469, 23.534], [9.588, 3.917, 19.775], [7.462, 2.22, 23.956], [4.177, 0.374, 19.849], [4.506, 7.422, 19.913], [0.772, 9.222, 22.436], [1.778, 5.602, 18.532], [7.136, 3.972, 22.142], [3.222, 5.838, 19.886], [2.754, 0.475, 18.328], [5.437, 0.412, 18.301], [7.132, 7.47, 22.149], [3.358, 3.972, 23.544], [9.904, 5.72, 23.904], [8.608, 3.97, 23.532], [0.476, 5.696, 20.238], [0.285, 0.606, 18.688], [4.655, 5.723, 23.919], [8.364, 3.6, 17.941], [2.212, 5.723, 23.964], [4.374, 3.927, 19.822], [0.535, 7.422, 18.251], [8.449, 5.668, 19.726], [4.657, 9.225, 23.913], [6.018, 5.72, 22.44], [9.837, 3.246, 16.198], [6.366, 1.714, 16.323], [7.999, 0.432, 18.381], [7.411, 1.603, 14.272], [2.519, 6.516, 15.378], [9.788, 7.71, 16.148], [4.529, 3.239, 12.584], [3.867, 7.221, 14.453], [5.427, 0.214, 16.474], [0.336, 8.796, 12.764], [3.215, 2.172, 20.091], [0.585, 5.15, 13.422], [9.582, 5.433, 15.332], [2.753, 6.661, 17.099], [2.318, 1.366, 12.544], [5.248, 0.853, 13.452], [3.573, 5.86, 12.215], [3.256, 10.411, 13.737], [7.183, 5.752, 16.362], [1.038, 7.328, 14.784], [8.396, 7.632, 18.023]]}, "structure_after_r2SCAN": {"cell_angstrom": [10.5, 10.5, 29.0], "elements": "Si Si O O Si O Si O Si Si O O O O O O Si O O Si O O Si O O O O O Si O O O O Si O O Si Si O O Si O Si Si O O Si Si O O O O O O Si O O O O O O O Si O O Si O Si Si O O Si O O O Hf Hf O Hf Hf O Hf Hf O O O O O O Hf O O O O O O O O O Hf Hf O O O Hf Hf O O O Hf O O O O Hf O Hf O O Hf Hf O Hf Hf Hf Hf O O O O O Hf O Hf O O O O O Hf O O O Hf Y O O Y Ge Y O O Ge Y O Y O O O O O Y O O O", "tags": "101011110001111000100001101100000001100111100011101010011100011000010001112212221112122122111221222121121112122221211122121121211122221121211122111111111111111111111", "positions_angstrom": [[1.289, 2.378, 12.098], [3.743, 7.962, 6.072], [8.968, 8.074, 13.874], [6.683, 7.696, 7.967], [8.385, 7.007, 12.783], [1.266, 7.788, 9.427], [3.756, 7.2, 12.796], [2.713, 5.624, 9.129], [7.82, 4.75, 7.125], [2.595, 2.684, 7.401], [5.491, 1.182, 6.238], [9.375, 0.706, 14.972], [7.535, 8.028, 11.848], [7.996, 3.202, 14.436], [6.034, 9.535, 10.173], [7.615, 5.301, 8.643], [2.109, 6.927, 8.381], [10.08, 1.79, 8.238], [6.004, 6.817, 10.323], [6.416, 6.373, 8.851], [4.412, 10.348, 8.2], [3.906, 3.559, 7.72], [4.159, 0.345, 6.664], [4.981, 8.141, 12.264], [2.514, 8.142, 12.382], [9.396, 4.462, 6.962], [6.969, 1.997, 11.971], [4.672, 1.14, 10.678], [6.806, 7.455, 6.355], [1.114, 6.364, 7.249], [6.284, 1.548, 8.735], [2.072, 2.208, 8.838], [2.573, 7.153, 5.22], [4.028, 4.717, 8.841], [5.128, 5.672, 8.188], [0.372, 2.925, 13.355], [0.02, 8.852, 9.256], [6.64, 1.864, 7.169], [7.368, 5.939, 6.1], [2.066, 3.862, 11.772], [0.334, -0.0, 15.285], [1.02, 10.077, 13.883], [7.858, 4.792, 14.626], [9.496, 8.738, 6.427], [3.752, 9.564, 5.772], [1.523, 3.654, 6.728], [5.4, 1.764, 12.022], [0.736, 1.377, 9.286], [4.386, 4.08, 10.26], [0.493, 5.216, 5.032], [7.491, 5.765, 13.349], [6.892, 3.44, 6.892], [0.414, 1.878, 10.806], [9.544, 8.254, 7.988], [1.056, 6.641, 5.657], [9.841, 8.972, 10.681], [1.08, 1.278, 16.012], [0.846, 10.274, 9.039], [3.296, 7.754, 7.636], [2.926, 1.389, 6.511], [8.011, 1.134, 6.772], [6.569, 8.804, 15.988], [3.7, 4.158, 11.709], [10.473, 7.84, 5.475], [5.292, 7.533, 5.739], [9.605, 1.288, 6.744], [10.063, 10.273, 6.362], [5.372, 0.372, 9.434], [0.107, 3.94, 6.024], [7.954, 8.522, 5.885], [10.096, 2.412, 5.635], [6.143, 8.215, 11.115], [3.012, 8.438, 19.354], [8.241, 1.666, 19.565], [1.709, 3.339, 21.618], [8.428, -0.162, 23.0], [6.805, 1.636, 18.0], [4.427, 6.843, 21.424], [3.182, -0.16, 23.009], [5.843, 1.589, 21.899], [9.803, 6.399, 12.203], [1.413, 8.729, 18.041], [1.579, 1.578, 18.135], [9.679, 3.342, 21.414], [2.728, 3.29, 17.802], [9.678, -0.159, 21.418], [4.478, 1.593, 23.376], [5.551, 8.616, 19.761], [4.428, -0.156, 21.422], [0.595, 5.09, 21.9], [0.212, 3.387, 17.61], [8.27, 8.51, 19.588], [0.341, 1.827, 19.773], [9.677, 6.841, 21.415], [1.708, 6.842, 21.62], [3.875, 9.891, 15.319], [9.726, 1.592, 23.374], [7.286, 8.591, 23.424], [7.285, 5.086, 23.429], [6.821, 8.524, 18.061], [5.843, 8.59, 21.902], [0.318, 9.102, 16.157], [5.559, 3.38, 17.815], [2.035, 1.59, 23.435], [9.44, 6.815, 19.291], [9.213, -0.148, 19.407], [1.807, 4.884, 15.504], [2.036, 8.59, 23.434], [0.328, 8.458, 19.742], [3.18, 6.84, 23.011], [6.957, -0.16, 21.608], [4.428, 3.347, 21.424], [1.708, -0.16, 21.621], [5.592, 6.788, 17.858], [0.595, 1.59, 21.903], [5.558, 1.561, 19.68], [6.791, 5.049, 17.868], [5.544, 5.066, 19.77], [9.727, 8.586, 23.374], [8.432, 6.836, 23.001], [9.41, 3.338, 19.255], [7.284, 1.587, 23.423], [4.053, -0.203, 19.34], [4.281, 6.835, 19.349], [0.594, 8.589, 21.903], [1.572, 5.005, 17.907], [6.958, 3.34, 21.609], [3.031, 5.249, 19.266], [2.648, -0.149, 17.825], [5.328, -0.25, 17.784], [6.954, 6.838, 21.616], [3.18, 3.34, 23.01], [9.726, 5.087, 23.371], [8.431, 3.337, 22.999], [0.361, 5.053, 19.653], [0.204, -0.056, 18.179], [4.477, 5.091, 23.386], [8.11, 3.17, 17.546], [2.034, 5.09, 23.43], [4.18, 3.347, 19.282], [0.261, 6.787, 17.685], [8.276, 5.089, 19.317], [4.479, 8.592, 23.38], [5.84, 5.088, 21.907], [10.024, 2.849, 15.531], [6.328, 1.155, 15.886], [7.871, -0.161, 17.876], [7.426, 1.19, 13.935], [2.438, 6.567, 15.4], [9.522, 7.32, 15.837], [4.565, 3.102, 12.54], [3.83, 7.008, 14.419], [5.418, -0.376, 15.979], [0.339, 8.51, 12.523], [3.049, 1.579, 19.605], [0.7, 5.138, 13.348], [9.484, 5.128, 14.925], [2.66, 6.924, 17.1], [2.418, 1.342, 12.407], [5.277, 0.638, 13.212], [3.675, 5.695, 12.228], [3.29, 10.172, 13.325], [6.981, 5.218, 15.868], [1.016, 7.085, 14.46], [8.172, 7.005, 17.582]]}, "run_times": ["melt and quench of 2 cells with the learned potential PET-MAD, 64 runs (165 atoms): 2,286 to 6,324 s each on 4 vCPUs (AMD EPYC, Intel Xeon).", "r²SCAN relaxation, 128 runs (165 atoms): 93 to 1,275 s each on 16 vCPUs (AMD EPYC, Intel Xeon).", "HSE06 single point, 4 runs (165 atoms): 415 to 929 s each on 16 vCPUs (AMD EPYC, Intel Xeon)."]}